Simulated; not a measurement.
{"formula": "EuSb2O4Cl", "space_group": "P4/mmm", "property": "band gap", "method": {"name": "HSE06, without phonons or spin–orbit coupling", "program": "dft", "known_error": "We have no test on trivalent europium, whose empty 4f level may set the gap, and in our tests on three chalcogenides of divalent europium, whose gaps start from 4f levels, HSE06 was 1 to 1.5 eV narrower than the measured gap."}, "notes": ["Whether the gap is direct is judged in the zone of the magnetic cell, which is twice as large as the crystal's primitive cell and folds its bands.", "Spin–orbit coupling, which is left out, splits a partly filled f shell, and may change this gap markedly.", "The remaining notes are on the crystal's structure and ground state.", "r²SCAN puts Eu's filled 4f levels too high, which narrows the gap of a compound of divalent Eu or closes it, and its volume can be 5% too small. It also binds trivalent Eu too weakly, by about 0.6 eV for each Eu atom beyond its usual error, in our test against measurement.", "r²SCAN can choose the wrong magnetic order, or give one to a crystal that really has none."], "caution": "The crystal's structure or ground state is in some doubt; see the notes after the results.", "values": {"band_gap_eV": 1.65, "gap_type": "indirect", "least_direct_gap_eV": 2.11, "band_gap_with_spin_orbit_eV": null}, "structure": {"cell": {"a": 3.799, "c": 8.86}, "sites": [["Eu", "1a", 0, 0, 0], ["Sb", "2h", 0.5, 0.5, 0.2806], ["O", "4i", 0, 0.5, 0.1644], ["Cl", "1b", 0, 0, 0.5]], "relaxed_in": "r²SCAN", "starting_structure": "a calculated one from the Alexandria database"}, "ground_state": {"method": "r²SCAN", "program": "dft", "energy_above_hull_meV_per_atom": 33, "band_gap_eV": 0.13, "band_gap_with_spin_orbit_eV": 0.16, "magnetic_order": "antiferromagnetic"}, "notes_on_the_results": {"notes": ["HSE06 with spin–orbit coupling isn't set up here for magnets. The change that the coupling makes in r²SCAN would leave a gap of 1.68 eV, but what it does to this partly filled shell there needn't hold in HSE06.", "The remaining notes are on the crystal's structure and ground state.", "Another structure of this formula, one built by analogy with a form of YSb₂O₄Cl, in space group P42_12, lies 32 meV per atom below the crystal.", "Its Eu has a moment of about 6 μB, which marks it as trivalent, or nearly so. The real trivalent ion has no moment in its ground state, since its orbital moment, which is left out here, cancels its spin. r²SCAN also puts its one empty majority-spin 4f level at or just above the Fermi level, which closes any real gap or makes it far too narrow."]}, "run_times": {"this_property": ["HSE06 single point with band energies (16 atoms, 32 k-points, bands at 3 k-points, spin-polarised): 49 s on 16 vCPUs (Intel Xeon)."]}}